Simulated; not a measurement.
{"film": "amorphous In–Ga–Zn oxide (In:Ga:Zn = 3:1:1)", "defect": "one added H", "method": "Plane-wave PAW DFT in VASP 6.6.1, with the potentials In_d, Ga_d_GW, Zn, O and H, at 450 eV, in a periodic amorphous cell of about 72 metal atoms, made self-consistent at the one k-point (¼, ¼, ¼). Each run begins with a rough one in PBEsol, which in a charged cell gives a BRMIX warning, as it starts from neutral atoms. Every run is a single point at a structure that r²SCAN relaxed in our DFT code, in a cell that a learned potential had quenched. A defect's structure is a minimum from a search about one site. It needn't be the lowest there, nor its charge the stable one. The cell has one defect for about 100 O, and a uniform background cancels any charge. Its O are matched to the perfect film's by the least movement, which also names any vacant site, and a distance from the defect is from the nearest of that site and its H. r²SCAN and LAK are meta-GGAs, and HSE06 is a screened hybrid. A quadrupole coupling, as NMR sees it, is C_Q = eQV_zz/h, where V_zz is the largest principal value in size of the electric field gradient at the nucleus, with the atoms at rest and no spin. η is that tensor's asymmetry, from 0 to 1, and near 1 the sign of C_Q means little. Q is 2.85783 for ²H, −25.58 for ¹⁷O, 772 for ¹¹⁵In, 107 for ⁷¹Ga and 122 for ⁶⁷Zn, in mb (Pyykkö, Mol. Phys. 116, 1328, 2018), the last good to 8%. The cores are frozen, so their polarisation is left out. The atoms described are any H, any hydroxyl's O, the nearest metal to any H on metal and, where electrons are trapped, the nearby metal or pair of metals whose spheres gain most s electrons in r²SCAN. Beside an H, those must also match the metals that hold the electrons in our DFT code. If that leaves no O or no metal, the most changed one is added, which is that within 4 Å whose 1s level the defect moves most, up or down. In, Ga and Zn count as bonded to O within 2.65, 2.35 and 2.5 Å, and to H within 2.45, 2.2 and 2.25, and H to O within 1.3.", "film's_making": "The film is modelled by 8 cubic, periodic and stoichiometric cells of 168 atoms, with no surface and no hydrogen of their own. A learned potential cooled each from a melt, at 10 K/ps from 1,900 to 700 K, at no pressure. r²SCAN relaxed the cells to zero pressure, though a cube keeps a shear stress of about 1 GPa, and aged them: it put a vacancy (neutral, and +2) or a proton at each O, or a hydride beside each metal atom, relaxed, undid that and relaxed again, and kept any form that was over 0.04 eV lower with no O–O or metal–metal bond. A wider search can still find lower ones. A sputtered or ALD film isn't made so, and its structure may differ.", "known_errors": "Against PySCF's r²SCAN with all electrons in 11 small molecules, the gradients at In, Ga and Zn were on average 10 to 12% too small with the usual potentials, and 2 to 4% with semicore ones, which free the next s and p shells. With either they were about 4% too small at O, and 3% too large at H. In four cells of amorphous InGaZnO₄, semicore potentials raised In's by 10%, Ga's by 9% and Zn's by 4%. No value here is corrected for that. In five defects' cells with the usual potentials, a cutoff of 600 eV or four k-points moved an element's in r²SCAN by under 1% on average. No larger cell was tried, and no second code has repeated a film.", "lab_check": "Against seven measured couplings of Zn, Ga and O in crystalline oxides and hydroxides, r²SCAN's median miss was 20%, which misses our bar of 15%, LAK's 20% and HSE06's 18%. r²SCAN's were 20 to 26% too small at three Ga, 43% at the one Zn, and up to 17% too large at three O. With semicore potentials, which we tried afterwards, its median miss was 18%. We found none at In or H, or in a film.", "series": "Quadrupole couplings: added H atoms in amorphous In–Ga–Zn oxide (In:Ga:Zn = 3:1:1)", "cell": {"name": "cell 4, site 114", "atoms_with_no_defect": "In42 Ga14 Zn14 O98", "side_Å": 13.01, "film's_density_g/cm³": 6.27}, "charge": "−1", "hydrogen_is": "H on metal", "atoms_within_4_Å_of_the_defect_or_described_below,_by_their_numbers_in_this_cell,_xyz_in_Å": "H 168: 0.00 0.00 0.00; In 28: -1.34 0.93 0.73; Zn 66: -0.75 -1.66 -0.36; O 121: 2.41 -0.06 -0.22; O 71: 0.51 -2.11 1.19; O 114: -0.64 -1.08 -2.24; O 81: -2.53 -0.81 -0.03; O 95: 0.17 2.52 0.85; Ga 43: 2.16 -1.26 1.14; In 33: 2.14 1.86 0.74; O 115: -0.77 -0.03 2.93; O 157: -2.25 1.81 -1.09; O 91: 2.29 0.35 2.39; In 25: -2.35 0.09 -2.36; Zn 60: -0.78 3.17 -1.29; O 83: 0.68 2.67 -2.38; Ga 52: 0.94 0.10 3.66; O 119: -2.28 2.14 2.13; O 72: -0.88 -3.69 -0.55; In 20: -0.66 -2.39 3.03", "about_this_form": ["This form came from a search for H on metal, which usually isn't the lowest at this charge: in r²SCAN a hydroxyl beside a metal–metal bond is often lower."], "nuclei": [{"nucleus": "²H of atom 168", "is": "an H on metal", "neighbours_(and_how_many_O_each_metal_has)": "In at 1.79 Å (5 O), Zn at 1.85 Å (4 O); nearest O at 2.42 and 2.48 Å", "C_Q_MHz": {"r²SCAN": 0.042, "LAK": 0.044, "HSE06": 0.043}, "η": {"r²SCAN": 0.69, "LAK": 0.7, "HSE06": 0.72}}, {"nucleus": "¹⁷O of atom 95", "is": "the most changed O within 4 Å", "neighbours_(and_how_many_O_each_metal_has)": "In at 2.08 Å (5 O), In at 2.20 Å (5 O), In at 2.26 Å (6 O), Zn at 2.43 Å (5 O)", "from_the_defect_Å": 2.67, "in_the_perfect_film": "In at 2.10 Å (6 O), In at 2.12 Å (5 O), In at 2.36 Å (6 O), Zn at 2.40 Å (5 O)", "moved_from_there_Å": 0.32, "in_the_perfect_film_in_r²SCAN": {"C_Q_MHz": 3.42, "η": 0.8}, "C_Q_MHz": {"r²SCAN": -3.72, "LAK": -3.57, "HSE06": -3.93}, "η": {"r²SCAN": 0.76, "LAK": 0.74, "HSE06": 0.75}}, {"nucleus": "¹¹⁵In of atom 28", "is": "the nearest metal to an H on metal", "neighbours": "O at 2.08, 2.20, 2.22, 2.25 and 2.46 Å; H at 1.79 Å; nearest metal Zn at 2.87 Å", "from_the_defect_Å": 1.79, "in_the_perfect_film": "O at 2.06, 2.07, 2.12, 2.21 and 2.35 Å; nearest metal Zn at 3.06 Å", "moved_from_there_Å": 0.2, "in_the_perfect_film_in_r²SCAN": {"C_Q_MHz": -286, "η": 0.31}, "C_Q_MHz": {"r²SCAN": -337, "LAK": -340, "HSE06": -355}, "η": {"r²SCAN": 0.66, "LAK": 0.64, "HSE06": 0.64}}], "other_atoms_within_4_Å": {"columns": "the atom (and its neighbours), its distance from the defect in Å, C_Q in MHz in the perfect film in r²SCAN, the same here in r²SCAN, LAK and HSE06, and η here in r²SCAN", "rows": ["Zn 66 (4 O and 1 H, was 4 O) 1.85 -18.1 10.5 10.8 10.8 0.95", "O 121 (In2Ga) 2.42 4.79 5.39 5.05 5.63 0.63", "O 71 (In2GaZn) 2.48 -3.16 -3.47 -3.40 -3.60 0.47", "O 114 (In2Zn) 2.57 4.40 5.24 4.81 5.52 0.59", "O 81 (In2Zn3, was In2Zn2) 2.66 -4.78 2.51 2.42 2.61 0.82", "Ga 43 (5 O, was 4 O) 2.75 24.4 24.1 24.6 25.0 0.33", "In 33 (5 O, was 6 O) 2.94 184 194 192 205 0.43", "O 115 (In3Ga) 3.03 -2.10 -2.00 -1.95 2.13 0.99", "O 157 (In2Zn2) 3.09 2.42 3.03 2.87 3.16 0.41", "O 91 (In2Ga2) 3.33 1.67 -1.55 1.50 -1.61 0.96", "In 25 (5 O) 3.33 124 -106 -105 -113 0.34", "Zn 60 (5 O) 3.51 19.0 19.5 20.0 20.2 0.51", "O 83 (In2Zn) 3.64 4.79 4.58 4.13 4.88 0.73", "Ga 52 (4 O) 3.78 -15.0 -13.1 -13.3 -13.5 0.85", "O 119 (In4) 3.78 1.29 -1.69 -1.52 -1.82 0.84", "O 72 (InGaZn2) 3.83 -1.67 -1.72 -1.62 1.86 0.99", "In 20 (6 O) 3.91 -203 293 291 305 0.56"]}, "run_times": ["r²SCAN ground state, with core levels and field gradients, in VASP, 2 runs (168 to 169 atoms): 842 to 1,052 s each on 16 vCPUs (AMD EPYC).", "LAK ground state, with core levels and field gradients, in VASP (169 atoms): 1,112 s on 16 vCPUs (AMD EPYC).", "HSE06 ground state, with core levels and field gradients, in VASP (169 atoms): 3,845 s on 16 vCPUs (AMD EPYC)."]}